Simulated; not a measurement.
{"formula": "CaMg2Pd2Sn2", "space_group": "R-3m", "property": "orbital make-up of the electronic states", "method": {"name": "r²SCAN, with Löwdin's projections of the states", "program": "our DFT code", "known_error": "In our tests on 61 crystals, our DFT code and VASP agreed within 0.05 eV on a centre and 1 point on a share nine times in ten, but another choice of orbitals often changes a share by 10 to 60% of itself, and typically moves a centre by 0.1 eV, or by 0.3 for an early metal's d and 0.7 for a metal's p."}, "notes": ["Our DFT code projects the states on free atoms' orbitals, made orthogonal by Löwdin's method, and our own script averages over energy, so counts and shares are approximate.", "A shell's centre is the mean energy of the middle 80% of its filled states, over all its element's atoms, and its marks are the means around their 10% and 90% points. Its count includes its share of the bonds, so a formally empty shell has one too.", "Energies are from the Fermi level, and states are counted down to −12 eV, or −17 for Sn 5s and Sn 5p. A shell may have gaps between its marks, so its centre is a mean and needn't be a level. Weight in a distant band can pull a mark far out, and the centre too.", "Densities of states are of both spins, and are converged to about 5%, except beside narrow peaks and in dips. Those at the Fermi level are averaged over about 0.1 eV, so beside a steep edge they take in its tail.", "The rest of the states lies in shells that aren't named, such as most elements' outer s, or in no orbital, as between the atoms. Most metals' empty p shells aren't projected on, so their neighbours' counts and shares take in part of that weight.", "The empty d shell of Ca is projected on for the shares, and not for the counts.", "The d shell of Ca is wide enough to take in part of the neighbours' states, so its weight at the Fermi level can be too high.", "These states are calculated without spin–orbit coupling, which would split Sn 5p."], "structure": {"cell": {"a": 4.518, "c": 25.744}, "sites": [["Ca", "3a", 0, 0, 0], ["Mg", "6c", 0, 0, 0.1389], ["Pd", "6c", 0, 0, 0.4421], ["Sn", "6c", 0, 0, 0.2563]], "relaxed_in": "r²SCAN", "starting_structure": "a calculated one from the Alexandria database"}, "values": {"filled_shells": {"Pd 4d": {"electrons_per_atom": 9.5, "centre_eV": -3.01, "lower_mark_eV": -4.2, "upper_mark_eV": -1.6}, "Sn 5s": {"electrons_per_atom": 1.6, "centre_eV": -7.33, "lower_mark_eV": -8.7, "upper_mark_eV": -2.6}, "Sn 5p": {"electrons_per_atom": 3.6, "centre_eV": -2.29, "lower_mark_eV": -4.6, "upper_mark_eV": -0.3}}, "states_at_the_fermi_level_per_eV_per_atom": 0.45, "mean_states_per_eV_per_atom_in_ranges_from_the_fermi_level": {"−1.5 to 0 eV": 0.52, "−0.3 to 0 eV": 0.52, "0 to 0.3 eV": 0.39, "0 to 1.5 eV": 0.29}, "shares_at_the_fermi_level_percent": {"Sn 5p": 55, "Pd 4d": 21, "Ca 3d": 9, "Sn 5s": 2, "the rest": 14}, "states_at_the_fermi_level_per_eV_per_atom_of_its_element": {"Ca 3d": 0.28, "Pd 4d": 0.33, "Sn 5s": 0.026, "Sn 5p": 0.88}}, "ground_state": {"method": "r²SCAN", "program": "our DFT code", "energy_above_hull_meV_per_atom": 85, "magnetic_order": "none"}, "notes_on_the_results": {"notes": ["Within 1.5 eV of the Fermi level the density of states, per eV and atom and averaged over about 0.1 eV, is highest (0.70) at −0.45 eV. Within 1.5 eV of the Fermi level it is lowest (0.22) at +1.35 eV."]}, "run_times": {"this_property": ["Our DFT code, r²SCAN single point with density of states, 2 runs (7 atoms, 9×9×9 k-mesh, 17×17×17 k-mesh for the density of states): 21 to 22 s each on 16 vCPUs (AMD EPYC).", "Of these, the runs added for the analysis of the shells (methods run: r²SCAN) used 5.6 vCPU-minutes.", "Of these, the runs added for the analysis of the Fermi level (methods run: r²SCAN) used 5.9 vCPU-minutes.", "A calculation may also rest on runs that weren't added for it."]}}